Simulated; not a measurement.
{"material": "amorphous Lu₀.₉Zr₀.₁O₁.₅₅ on GaN", "family": "amorphous insulators on GaN and silicon carbide", "design": {"channel": "GaN", "host": "Lu", "guest": "Zr", "share": 0.1, "nitrogen": 0}, "what": "one periodic stack of amorphous Lu₀.₉Zr₀.₁O₁.₅₅ and GaN(0001), with two interfaces", "formula": "Ga120Lu36Zr4H18N120O71", "method": "Quenched from the melt with the learned potential PET-MAD, and partly relaxed in r²SCAN with the channel's inner planes held. The barriers use this stack's line-up, HSE06 edges for the channel, and dielectric-dependent PBE0 edges for the vibrating glass. The channel is two mirrored halves, whose backs are capped with hydrogen and face each other across a gap.", "check_against_measurements": {"summary": "Barriers for holes were compared with 18 photoemission values from three groups, mostly of simple oxides on GaN. A change of insulator within one group's values was 0.63 eV off, against 1.03 eV for predicting no change, but among the metal oxides alone it was hardly better than predicting no change. Barriers for electrons failed the same check (1.6 eV off, no better than no change), and oxynitrides, the interface's own dipole and the other properties are unchecked.", "properties": {"barrier for holes": {"bar": "missed, with an error in a change of 0.63 eV, where 0.5 was allowed and predicting no change gives 1.03", "least_change_taken_as_resolved": "0.65 eV"}}, "failed": {"barrier for electrons": "an error in a change of 1.63 eV, against a bar of 0.50 and 1.60 for predicting no change"}}, "known_limit": "Against 12 measured cases on GaN and SiC, ten of this method's conduction edges were within about 0.8 eV, as often high as low. MgO's was about 3 eV too low, and that of an oxide of Al and Ti 1.5 eV too high. So a change in the barrier for electrons between insulators was no better than predicting none.", "caveats": ["By our own rule, a cell is partly crystallised if its cations' strongest Bragg peak is over half a perfect crystal's. Glassy ones have 0.15 to 0.4 of it, and some lie between.", "The hybrid's gaps of these glasses can miss those of real films by about 2 eV either way. Silica's is 9.9 eV against a measured 8.9 (Afanas'ev and Stesmans, 2000), and MgO's barriers on GaN are 2.3 eV for holes and 0.1 for electrons, against a measured 1.2 and 2.8 (Supardan and colleagues, 2019)."], "quench_ps": 13.8, "partly_crystallised": false, "strongest_bragg_peak_of_the_cations": 0.304, "barriers_ev": {"electrons": 1.337, "holes": 1.297}, "r2scan_gap_at_one_k_point_ev": 2.425, "largest_force_left_ev_angstrom": 0.067, "structure_from_learned_potential": {"lattice_angstrom": [[9.567, 5.524, 0.0], [-9.567, 5.524, 0.0], [0.0, 0.0, 45.1]], "sites_fractional": [["Ga", 0.995, 0.4997, 0.6215], ["Ga", 0.1651, 0.8302, 0.6216], ["Ga", 0.9952, 0.002, 0.6215], ["Ga", 0.1619, 0.3353, 0.6219], ["Ga", 0.3309, 0.6656, 0.6239], ["Ga", 0.3279, 0.1639, 0.6198], ["Ga", 0.4918, 0.4938, 0.623], ["Ga", 0.6606, 0.8329, 0.6225], ["Ga", 0.4947, 0.9976, 0.6225], ["Ga", 0.6635, 0.3334, 0.6208], ["Ga", 0.8258, 0.6641, 0.6213], ["Ga", 0.8278, 0.1653, 0.6223], ["N", 0.1633, 0.6628, 0.6079], ["N", 0.3289, 0.9966, 0.6073], ["N", 0.1617, 0.1678, 0.6076], ["N", 0.3285, 0.4996, 0.6082], ["N", 0.4956, 0.8322, 0.6082], ["N", 0.4963, 0.3309, 0.6071], ["N", 0.6604, 0.6657, 0.6085], ["N", 0.8274, 0.9985, 0.6081], ["N", 0.6621, 0.1649, 0.6081], ["N", 0.83, 0.5004, 0.6076], ["N", 0.9957, 0.8327, 0.6088], ["N", 0.9938, 0.3326, 0.6079], ["Ga", 0.1669, 0.666, 0.5647], ["Ga", 0.3331, 0.9993, 0.5642], ["Ga", 0.1659, 0.1671, 0.5643], ["Ga", 0.333, 0.5004, 0.5649], ["Ga", 0.4993, 0.833, 0.5649], ["Ga", 0.4998, 0.3336, 0.5642], ["Ga", 0.6655, 0.6666, 0.5649], ["Ga", 0.8323, 0.9996, 0.5646], ["Ga", 0.6661, 0.1661, 0.5646], ["Ga", 0.8333, 0.5002, 0.5642], ["Ga", 0.9998, 0.8333, 0.5648], ["Ga", 0.9993, 0.3332, 0.5645], ["N", 0.0, 0.5, 0.5503], ["N", 0.1667, 0.8333, 0.5503], ["N", 0.0, 0.0, 0.5503], ["N", 0.1667, 0.3333, 0.5503], ["N", 0.3333, 0.6667, 0.5503], ["N", 0.3333, 0.1667, 0.5503], ["N", 0.5, 0.5, 0.5503], ["N", 0.6667, 0.8333, 0.5503], ["N", 0.5, 0.0, 0.5503], ["N", 0.6667, 0.3333, 0.5503], ["N", 0.8333, 0.6667, 0.5503], ["N", 0.8333, 0.1667, 0.5503], ["Ga", 0.0, 0.5, 0.5069], ["Ga", 0.1667, 0.8333, 0.5069], ["Ga", 0.0, 0.0, 0.5069], ["Ga", 0.1667, 0.3333, 0.5069], ["Ga", 0.3333, 0.6667, 0.5069], ["Ga", 0.3333, 0.1667, 0.5069], ["Ga", 0.5, 0.5, 0.5069], ["Ga", 0.6667, 0.8333, 0.5069], ["Ga", 0.5, 0.0, 0.5069], ["Ga", 0.6667, 0.3333, 0.5069], ["Ga", 0.8333, 0.6667, 0.5069], ["Ga", 0.8333, 0.1667, 0.5069], ["N", 0.1667, 0.6667, 0.4928], ["N", 0.3333, 1.0, 0.4928], ["N", 0.1667, 0.1667, 0.4928], ["N", 0.3333, 0.5, 0.4928], ["N", 0.5, 0.8333, 0.4928], ["N", 0.5, 0.3333, 0.4928], ["N", 0.6667, 0.6667, 0.4928], ["N", 0.8333, 1.0, 0.4928], ["N", 0.6667, 0.1667, 0.4928], ["N", 0.8333, 0.5, 0.4928], ["N", 0.0, 0.8333, 0.4928], ["N", 1.0, 0.3333, 0.4928], ["Ga", 0.1667, 0.6667, 0.4494], ["Ga", 0.3333, 1.0, 0.4494], ["Ga", 0.1667, 0.1667, 0.4494], ["Ga", 0.3333, 0.5, 0.4494], ["Ga", 0.5, 0.8333, 0.4494], ["Ga", 0.5, 0.3333, 0.4494], ["Ga", 0.6667, 0.6667, 0.4494], ["Ga", 0.8333, 1.0, 0.4494], ["Ga", 0.6667, 0.1667, 0.4494], ["Ga", 0.8333, 0.5, 0.4494], ["Ga", 0.0, 0.8333, 0.4494], ["Ga", 1.0, 0.3333, 0.4494], ["N", 0.0, 0.5, 0.4352], ["N", 0.1667, 0.8333, 0.4352], ["N", 0.0, 0.0, 0.4352], ["N", 0.1667, 0.3333, 0.4352], ["N", 0.3333, 0.6667, 0.4352], ["N", 0.3333, 0.1667, 0.4352], ["N", 0.5, 0.5, 0.4352], ["N", 0.6667, 0.8333, 0.4352], ["N", 0.5, 0.0, 0.4352], ["N", 0.6667, 0.3333, 0.4352], ["N", 0.8333, 0.6667, 0.4352], ["N", 0.8333, 0.1667, 0.4352], ["Ga", 0.0, 0.5, 0.3918], ["Ga", 0.1667, 0.8333, 0.3918], ["Ga", 0.0, 0.0, 0.3918], ["Ga", 0.1667, 0.3333, 0.3918], ["Ga", 0.3333, 0.6667, 0.3918], ["Ga", 0.3333, 0.1667, 0.3918], ["Ga", 0.5, 0.5, 0.3918], ["Ga", 0.6667, 0.8333, 0.3918], ["Ga", 0.5, 0.0, 0.3918], ["Ga", 0.6667, 0.3333, 0.3918], ["Ga", 0.8333, 0.6667, 0.3918], ["Ga", 0.8333, 0.1667, 0.3918], ["N", 0.1667, 0.6667, 0.3776], ["N", 0.3333, 1.0, 0.3776], ["N", 0.1667, 0.1667, 0.3776], ["N", 0.3333, 0.5, 0.3776], ["N", 0.5, 0.8333, 0.3776], ["N", 0.5, 0.3333, 0.3776], ["N", 0.6667, 0.6667, 0.3776], ["N", 0.8333, 1.0, 0.3776], ["N", 0.6667, 0.1667, 0.3776], ["N", 0.8333, 0.5, 0.3776], ["N", 0.0, 0.8333, 0.3776], ["N", 1.0, 0.3333, 0.3776], ["H", 0.3333, 1.0, 0.355], ["H", 0.1667, 0.1667, 0.355], ["H", 0.3333, 0.5, 0.355], ["H", 0.5, 0.8333, 0.355], ["H", 0.6667, 0.6667, 0.355], ["H", 0.6667, 0.1667, 0.355], ["H", 0.8333, 0.5, 0.355], ["H", 0.0, 0.8333, 0.355], ["H", 1.0, 0.3333, 0.355], ["Ga", 0.9966, 0.4986, 0.0001], ["Ga", 0.1653, 0.83, 0.0008], ["Ga", 0.9996, 0.9984, 0.9998], ["Ga", 0.1649, 0.3309, 0.0001], ["Ga", 0.3347, 0.6683, 0.9994], ["Ga", 0.3303, 0.1665, 0.0009], ["Ga", 0.4984, 0.501, 0.0006], ["Ga", 0.6648, 0.8322, 0.9988], ["Ga", 0.5016, 0.999, 0.0005], ["Ga", 0.6658, 0.3337, 0.0005], ["Ga", 0.8311, 0.6647, 0.9995], ["Ga", 0.8341, 0.1662, 0.0001], ["N", 0.1658, 0.664, 0.0142], ["N", 0.3338, 0.9998, 0.0139], ["N", 0.1637, 0.1646, 0.0146], ["N", 0.3311, 0.4997, 0.0141], ["N", 0.5003, 0.8327, 0.0141], ["N", 0.4985, 0.3326, 0.0143], ["N", 0.667, 0.6679, 0.014], ["N", 0.8322, 0.9975, 0.0137], ["N", 0.6664, 0.167, 0.0141], ["N", 0.8316, 0.4998, 0.0143], ["N", 0.9979, 0.8313, 0.014], ["N", 0.9989, 0.333, 0.0142], ["Ga", 0.1668, 0.6661, 0.0575], ["Ga", 0.3335, 0.0, 0.0575], ["Ga", 0.1661, 0.1664, 0.0578], ["Ga", 0.3329, 0.5001, 0.0574], ["Ga", 0.5002, 0.833, 0.0575], ["Ga", 0.5, 0.3334, 0.0576], ["Ga", 0.6671, 0.6672, 0.0573], ["Ga", 0.833, 0.9993, 0.0572], ["Ga", 0.6669, 0.1669, 0.0575], ["Ga", 0.8335, 0.5003, 0.0576], ["Ga", 0.9995, 0.833, 0.0574], ["Ga", 0.0, 0.3334, 0.0575], ["N", 0.0, 0.5, 0.0718], ["N", 0.1667, 0.8333, 0.0718], ["N", 0.0, 0.0, 0.0718], ["N", 0.1667, 0.3333, 0.0718], ["N", 0.3333, 0.6667, 0.0718], ["N", 0.3333, 0.1667, 0.0718], ["N", 0.5, 0.5, 0.0718], ["N", 0.6667, 0.8333, 0.0718], ["N", 0.5, 0.0, 0.0718], ["N", 0.6667, 0.3333, 0.0718], ["N", 0.8333, 0.6667, 0.0718], ["N", 0.8333, 0.1667, 0.0718], ["Ga", 0.0, 0.5, 0.1152], ["Ga", 0.1667, 0.8333, 0.1152], ["Ga", 0.0, 0.0, 0.1152], ["Ga", 0.1667, 0.3333, 0.1152], ["Ga", 0.3333, 0.6667, 0.1152], ["Ga", 0.3333, 0.1667, 0.1152], ["Ga", 0.5, 0.5, 0.1152], ["Ga", 0.6667, 0.8333, 0.1152], ["Ga", 0.5, 0.0, 0.1152], ["Ga", 0.6667, 0.3333, 0.1152], ["Ga", 0.8333, 0.6667, 0.1152], ["Ga", 0.8333, 0.1667, 0.1152], ["N", 0.1667, 0.6667, 0.1294], ["N", 0.3333, 1.0, 0.1294], ["N", 0.1667, 0.1667, 0.1294], ["N", 0.3333, 0.5, 0.1294], ["N", 0.5, 0.8333, 0.1294], ["N", 0.5, 0.3333, 0.1294], ["N", 0.6667, 0.6667, 0.1294], ["N", 0.8333, 1.0, 0.1294], ["N", 0.6667, 0.1667, 0.1294], ["N", 0.8333, 0.5, 0.1294], ["N", 0.0, 0.8333, 0.1294], ["N", 1.0, 0.3333, 0.1294], ["Ga", 0.1667, 0.6667, 0.1728], ["Ga", 0.3333, 1.0, 0.1728], ["Ga", 0.1667, 0.1667, 0.1728], ["Ga", 0.3333, 0.5, 0.1728], ["Ga", 0.5, 0.8333, 0.1728], ["Ga", 0.5, 0.3333, 0.1728], ["Ga", 0.6667, 0.6667, 0.1728], ["Ga", 0.8333, 1.0, 0.1728], ["Ga", 0.6667, 0.1667, 0.1728], ["Ga", 0.8333, 0.5, 0.1728], ["Ga", 0.0, 0.8333, 0.1728], ["Ga", 1.0, 0.3333, 0.1728], ["N", 0.0, 0.5, 0.187], ["N", 0.1667, 0.8333, 0.187], ["N", 0.0, 0.0, 0.187], ["N", 0.1667, 0.3333, 0.187], ["N", 0.3333, 0.6667, 0.187], ["N", 0.3333, 0.1667, 0.187], ["N", 0.5, 0.5, 0.187], ["N", 0.6667, 0.8333, 0.187], ["N", 0.5, 0.0, 0.187], ["N", 0.6667, 0.3333, 0.187], ["N", 0.8333, 0.6667, 0.187], ["N", 0.8333, 0.1667, 0.187], ["Ga", 0.0, 0.5, 0.2304], ["Ga", 0.1667, 0.8333, 0.2304], ["Ga", 0.0, 0.0, 0.2304], ["Ga", 0.1667, 0.3333, 0.2304], ["Ga", 0.3333, 0.6667, 0.2304], ["Ga", 0.3333, 0.1667, 0.2304], ["Ga", 0.5, 0.5, 0.2304], ["Ga", 0.6667, 0.8333, 0.2304], ["Ga", 0.5, 0.0, 0.2304], ["Ga", 0.6667, 0.3333, 0.2304], ["Ga", 0.8333, 0.6667, 0.2304], ["Ga", 0.8333, 0.1667, 0.2304], ["N", 0.1667, 0.6667, 0.2445], ["N", 0.3333, 1.0, 0.2445], ["N", 0.1667, 0.1667, 0.2445], ["N", 0.3333, 0.5, 0.2445], ["N", 0.5, 0.8333, 0.2445], ["N", 0.5, 0.3333, 0.2445], ["N", 0.6667, 0.6667, 0.2445], ["N", 0.8333, 1.0, 0.2445], ["N", 0.6667, 0.1667, 0.2445], ["N", 0.8333, 0.5, 0.2445], ["N", 0.0, 0.8333, 0.2445], ["N", 1.0, 0.3333, 0.2445], ["H", 0.3333, 1.0, 0.2672], ["H", 0.1667, 0.1667, 0.2672], ["H", 0.3333, 0.5, 0.2672], ["H", 0.5, 0.8333, 0.2672], ["H", 0.6667, 0.6667, 0.2672], ["H", 0.6667, 0.1667, 0.2672], ["H", 0.8333, 0.5, 0.2672], ["H", 0.0, 0.8333, 0.2672], ["H", 1.0, 0.3333, 0.2672], ["O", 0.0537, 0.9003, 0.8418], ["O", 0.843, 0.0379, 0.8284], ["Lu", 0.3514, 0.7122, 0.7642], ["Lu", 0.4888, 0.8509, 0.694], ["O", 0.1806, 0.5167, 0.8936], ["Lu", 0.3564, 0.5023, 0.88], ["O", 0.3348, 0.3349, 0.9047], ["Lu", 0.3908, 0.3006, 0.819], ["O", 0.9117, 0.6429, 0.7742], ["O", 0.2031, 0.7486, 0.8457], ["O", 0.6654, 0.0141, 0.7179], ["Lu", 0.6193, 0.6496, 0.6878], ["O", 0.4955, 0.6821, 0.7222], ["O", 0.6715, 0.3402, 0.6623], ["O", 0.9871, 0.3571, 0.8413], ["O", 0.9918, 0.497, 0.9587], ["O", 0.9941, 0.0078, 0.663], ["O", 0.3245, 0.1584, 0.6607], ["O", 0.5054, 0.9974, 0.9588], ["Lu", 0.4818, 0.9785, 0.8168], ["O", 0.8685, 0.9497, 0.7746], ["O", 0.51, 0.5074, 0.9604], ["O", 0.6609, 0.4902, 0.9063], ["O", 0.513, 0.3891, 0.7824], ["O", 0.9781, 0.6645, 0.8983], ["Lu", 0.822, 0.0011, 0.6934], ["O", 0.6823, 0.0166, 0.9053], ["Lu", 0.7189, 0.5204, 0.8022], ["Lu", 0.2423, 0.9362, 0.8689], ["Lu", 0.6028, 0.2709, 0.8694], ["O", 0.5907, 0.4078, 0.8402], ["O", 0.6689, 0.1519, 0.8443], ["O", 0.3196, 0.8926, 0.785], ["Lu", 0.145, 0.3043, 0.7495], ["O", 0.8137, 0.6539, 0.6634], ["O", 0.3915, 0.1055, 0.841], ["O", 0.9827, 0.493, 0.6643], ["Lu", 0.8339, 0.9981, 0.9322], ["Lu", 0.4828, 0.4911, 0.7464], ["O", 0.3469, 0.8774, 0.9019], ["O", 0.3074, 0.8081, 0.7245], ["Zr", 0.8872, 0.7953, 0.7536], ["Lu", 0.9622, 0.4883, 0.7556], ["O", 0.329, 0.4419, 0.8363], ["Lu", 0.0039, 0.839, 0.6841], ["Lu", 0.6748, 0.169, 0.9339], ["O", 0.6546, 0.8397, 0.6648], ["O", 0.6448, 0.0594, 0.7852], ["Lu", 0.4895, 0.3402, 0.9342], ["Lu", 0.1654, 0.5018, 0.9396], ["Lu", 0.1582, 0.1788, 0.9275], ["Lu", 0.3314, 0.9982, 0.9368], ["Lu", 0.4817, 0.8254, 0.9249], ["Zr", 0.6962, 0.8431, 0.8022], ["Lu", 0.0429, 0.5585, 0.8655], ["Lu", 0.8196, 0.2285, 0.8073], ["Lu", 0.2716, 0.9706, 0.7451], ["O", 0.4713, 0.1296, 0.729], ["Lu", 0.0949, 0.7558, 0.8059], ["O", 0.1413, 0.3317, 0.6631], ["Lu", 0.0262, 0.0303, 0.8089], ["O", 0.6697, 0.3373, 0.9589], ["O", 0.3113, 0.3137, 0.7243], ["O", 0.8312, 0.6595, 0.9577], ["O", 0.9921, 0.3197, 0.7765], ["O", 0.8288, 0.8212, 0.7124], ["O", 0.5002, 0.1742, 0.9102], ["O", 0.0847, 0.9146, 0.7761], ["O", 0.1526, 0.8087, 0.6621], ["O", 0.1762, 0.231, 0.7957], ["O", 0.17, 0.9978, 0.9079], ["Lu", 0.1883, 0.1863, 0.6884], ["O", 0.6885, 0.6844, 0.7721], ["O", 0.0035, 0.182, 0.7134], ["O", 0.3357, 0.6751, 0.9582], ["O", 0.6562, 0.5062, 0.7161], ["O", 0.8359, 0.1668, 0.6636], ["O", 0.827, 0.1545, 0.9597], ["O", 0.3342, 0.6857, 0.6645], ["O", 0.9073, 0.5977, 0.8357], ["O", 0.3231, 0.1703, 0.9595], ["O", 0.9755, 0.6554, 0.714], ["O", 0.658, 0.8297, 0.9571], ["Zr", 0.9859, 0.329, 0.6878], ["O", 0.3095, 0.4992, 0.7695], ["Lu", 0.6656, 0.17, 0.7451], ["Lu", 0.1678, 0.4328, 0.809], ["O", 0.163, 0.3299, 0.9592], ["O", 0.002, 0.9972, 0.958], ["O", 0.8228, 0.3455, 0.7166], ["O", 0.1443, 0.6041, 0.7859], ["O", 0.4946, 0.7901, 0.8034], ["Lu", 0.494, 0.1761, 0.683], ["Lu", 0.8369, 0.4951, 0.9289], ["Lu", 0.165, 0.6613, 0.6909], ["O", 0.8367, 0.8232, 0.9061], ["O", 0.164, 0.8343, 0.9604], ["O", 0.1084, 0.4735, 0.7207], ["O", 0.7323, 0.7287, 0.8299], ["O", 0.7665, 0.3565, 0.7804], ["Lu", 0.0052, 0.8252, 0.9327], ["O", 0.1377, 0.9922, 0.7146], ["Zr", 0.7988, 0.4944, 0.6918], ["O", 0.8037, 0.3235, 0.8972], ["Lu", 0.8672, 0.7364, 0.8638], ["Lu", 0.654, 0.6606, 0.9303], ["Lu", 0.8475, 0.166, 0.8718], ["O", 0.9847, 0.1488, 0.9018], ["O", 0.4862, 0.4851, 0.6626], ["O", 0.4919, 0.0065, 0.6635], ["O", 0.512, 0.6783, 0.9015]]}, "structure_after_r2scan": {"lattice_angstrom": [[9.567, 5.524, 0.0], [-9.567, 5.524, 0.0], [0.0, 0.0, 45.1]], "sites_fractional": [["Ga", 0.9982, 0.5011, 0.6217], ["Ga", 0.1673, 0.8313, 0.6217], ["Ga", 0.9988, 0.0036, 0.6217], ["Ga", 0.1652, 0.337, 0.6219], ["Ga", 0.3339, 0.6678, 0.6241], ["Ga", 0.3321, 0.1665, 0.6197], ["Ga", 0.4949, 0.4962, 0.6227], ["Ga", 0.6636, 0.8346, 0.6228], ["Ga", 0.4973, 0.9993, 0.6225], ["Ga", 0.6666, 0.3353, 0.6209], ["Ga", 0.8288, 0.6659, 0.6215], ["Ga", 0.8306, 0.1664, 0.6225], ["N", 0.1661, 0.6642, 0.608], ["N", 0.3314, 0.9982, 0.6074], ["N", 0.1652, 0.1695, 0.6077], ["N", 0.331, 0.5017, 0.6081], ["N", 0.4986, 0.8342, 0.6083], ["N", 0.5, 0.3332, 0.607], ["N", 0.6637, 0.668, 0.6084], ["N", 0.8305, 1.0, 0.6082], ["N", 0.665, 0.1666, 0.6082], ["N", 0.8332, 0.5021, 0.6077], ["N", 0.9984, 0.8342, 0.6086], ["N", 0.9964, 0.3338, 0.608], ["Ga", 0.1672, 0.6661, 0.5648], ["Ga", 0.3334, 0.9994, 0.5644], ["Ga", 0.1663, 0.1674, 0.5644], ["Ga", 0.3331, 0.5007, 0.565], ["Ga", 0.4996, 0.8332, 0.565], ["Ga", 0.5003, 0.3339, 0.5642], ["Ga", 0.666, 0.667, 0.565], ["Ga", 0.8325, 0.9998, 0.5648], ["Ga", 0.6664, 0.1663, 0.5648], ["Ga", 0.8336, 0.5004, 0.5644], ["Ga", 0.9999, 0.8334, 0.5649], ["Ga", 0.9995, 0.3334, 0.5647], ["N", 0.0, 0.5, 0.5503], ["N", 0.1667, 0.8333, 0.5503], ["N", 0.0, 0.0, 0.5503], ["N", 0.1667, 0.3333, 0.5503], ["N", 0.3333, 0.6667, 0.5503], ["N", 0.3333, 0.1667, 0.5503], ["N", 0.5, 0.5, 0.5503], ["N", 0.6667, 0.8333, 0.5503], ["N", 0.5, 0.0, 0.5503], ["N", 0.6667, 0.3333, 0.5503], ["N", 0.8333, 0.6667, 0.5503], ["N", 0.8333, 0.1667, 0.5503], ["Ga", 0.0, 0.5, 0.5069], ["Ga", 0.1667, 0.8333, 0.5069], ["Ga", 0.0, 0.0, 0.5069], ["Ga", 0.1667, 0.3333, 0.5069], ["Ga", 0.3333, 0.6667, 0.5069], ["Ga", 0.3333, 0.1667, 0.5069], ["Ga", 0.5, 0.5, 0.5069], ["Ga", 0.6667, 0.8333, 0.5069], ["Ga", 0.5, 0.0, 0.5069], ["Ga", 0.6667, 0.3333, 0.5069], ["Ga", 0.8333, 0.6667, 0.5069], ["Ga", 0.8333, 0.1667, 0.5069], ["N", 0.1667, 0.6667, 0.4928], ["N", 0.3333, 1.0, 0.4928], ["N", 0.1667, 0.1667, 0.4928], ["N", 0.3333, 0.5, 0.4928], ["N", 0.5, 0.8333, 0.4928], ["N", 0.5, 0.3333, 0.4928], ["N", 0.6667, 0.6667, 0.4928], ["N", 0.8333, 1.0, 0.4928], ["N", 0.6667, 0.1667, 0.4928], ["N", 0.8333, 0.5, 0.4928], ["N", 0.0, 0.8333, 0.4928], ["N", 1.0, 0.3333, 0.4928], ["Ga", 0.1667, 0.6667, 0.4494], ["Ga", 0.3333, 1.0, 0.4494], ["Ga", 0.1667, 0.1667, 0.4494], ["Ga", 0.3333, 0.5, 0.4494], ["Ga", 0.5, 0.8333, 0.4494], ["Ga", 0.5, 0.3333, 0.4494], ["Ga", 0.6667, 0.6667, 0.4494], ["Ga", 0.8333, 1.0, 0.4494], ["Ga", 0.6667, 0.1667, 0.4494], ["Ga", 0.8333, 0.5, 0.4494], ["Ga", 0.0, 0.8333, 0.4494], ["Ga", 1.0, 0.3333, 0.4494], ["N", 0.0, 0.5, 0.4352], ["N", 0.1667, 0.8333, 0.4352], ["N", 0.0, 0.0, 0.4352], ["N", 0.1667, 0.3333, 0.4352], ["N", 0.3333, 0.6667, 0.4352], ["N", 0.3333, 0.1667, 0.4352], ["N", 0.5, 0.5, 0.4352], ["N", 0.6667, 0.8333, 0.4352], ["N", 0.5, 0.0, 0.4352], ["N", 0.6667, 0.3333, 0.4352], ["N", 0.8333, 0.6667, 0.4352], ["N", 0.8333, 0.1667, 0.4352], ["Ga", 0.0, 0.5, 0.3918], ["Ga", 0.1667, 0.8333, 0.3918], ["Ga", 0.0, 0.0, 0.3918], ["Ga", 0.1667, 0.3333, 0.3918], ["Ga", 0.3333, 0.6667, 0.3918], ["Ga", 0.3333, 0.1667, 0.3918], ["Ga", 0.5, 0.5, 0.3918], ["Ga", 0.6667, 0.8333, 0.3918], ["Ga", 0.5, 0.0, 0.3918], ["Ga", 0.6667, 0.3333, 0.3918], ["Ga", 0.8333, 0.6667, 0.3918], ["Ga", 0.8333, 0.1667, 0.3918], ["N", 0.1667, 0.6667, 0.3776], ["N", 0.3333, 1.0, 0.3776], ["N", 0.1667, 0.1667, 0.3776], ["N", 0.3333, 0.5, 0.3776], ["N", 0.5, 0.8333, 0.3776], ["N", 0.5, 0.3333, 0.3776], ["N", 0.6667, 0.6667, 0.3776], ["N", 0.8333, 1.0, 0.3776], ["N", 0.6667, 0.1667, 0.3776], ["N", 0.8333, 0.5, 0.3776], ["N", 0.0, 0.8333, 0.3776], ["N", 1.0, 0.3333, 0.3776], ["H", 0.3333, 1.0, 0.355], ["H", 0.1667, 0.1667, 0.355], ["H", 0.3333, 0.5, 0.355], ["H", 0.5, 0.8333, 0.355], ["H", 0.6667, 0.6667, 0.355], ["H", 0.6667, 0.1667, 0.355], ["H", 0.8333, 0.5, 0.355], ["H", 0.0, 0.8333, 0.355], ["H", 1.0, 0.3333, 0.355], ["Ga", 1.0, 0.4993, 0.0003], ["Ga", 0.168, 0.8307, 0.0011], ["Ga", 0.0028, 0.9991, 0.9998], ["Ga", 0.1684, 0.3318, 0.0002], ["Ga", 0.3377, 0.6693, 0.9994], ["Ga", 0.3336, 0.1674, 0.0008], ["Ga", 0.5017, 0.5017, 0.0003], ["Ga", 0.6677, 0.8326, 0.9989], ["Ga", 0.5047, 0.9995, 0.0006], ["Ga", 0.6693, 0.3344, 0.0005], ["Ga", 0.8341, 0.6651, 0.9994], ["Ga", 0.8376, 0.1667, 0.0003], ["N", 0.1688, 0.6647, 0.0143], ["N", 0.337, 0.0007, 0.014], ["N", 0.167, 0.1655, 0.0145], ["N", 0.3346, 0.5008, 0.014], ["N", 0.5033, 0.8333, 0.0142], ["N", 0.5018, 0.3335, 0.0142], ["N", 0.6699, 0.6684, 0.014], ["N", 0.8352, 0.9978, 0.0138], ["N", 0.6697, 0.1676, 0.0142], ["N", 0.8348, 0.5005, 0.0143], ["N", 0.0004, 0.8318, 0.0141], ["N", 0.0023, 0.3338, 0.0143], ["Ga", 0.1671, 0.6661, 0.0575], ["Ga", 0.334, 0.0003, 0.0575], ["Ga", 0.1664, 0.1665, 0.0577], ["Ga", 0.3334, 0.5003, 0.0573], ["Ga", 0.5005, 0.833, 0.0575], ["Ga", 0.5004, 0.3336, 0.0575], ["Ga", 0.6674, 0.6674, 0.0572], ["Ga", 0.8334, 0.9993, 0.0571], ["Ga", 0.6671, 0.1669, 0.0575], ["Ga", 0.8337, 0.5004, 0.0576], ["Ga", 0.9996, 0.8331, 0.0574], ["Ga", 0.0004, 0.3335, 0.0574], ["N", 0.0, 0.5, 0.0718], ["N", 0.1667, 0.8333, 0.0718], ["N", 0.0, 0.0, 0.0718], ["N", 0.1667, 0.3333, 0.0718], ["N", 0.3333, 0.6667, 0.0718], ["N", 0.3333, 0.1667, 0.0718], ["N", 0.5, 0.5, 0.0718], ["N", 0.6667, 0.8333, 0.0718], ["N", 0.5, 0.0, 0.0718], ["N", 0.6667, 0.3333, 0.0718], ["N", 0.8333, 0.6667, 0.0718], ["N", 0.8333, 0.1667, 0.0718], ["Ga", 0.0, 0.5, 0.1152], ["Ga", 0.1667, 0.8333, 0.1152], ["Ga", 0.0, 0.0, 0.1152], ["Ga", 0.1667, 0.3333, 0.1152], ["Ga", 0.3333, 0.6667, 0.1152], ["Ga", 0.3333, 0.1667, 0.1152], ["Ga", 0.5, 0.5, 0.1152], ["Ga", 0.6667, 0.8333, 0.1152], ["Ga", 0.5, 0.0, 0.1152], ["Ga", 0.6667, 0.3333, 0.1152], ["Ga", 0.8333, 0.6667, 0.1152], ["Ga", 0.8333, 0.1667, 0.1152], ["N", 0.1667, 0.6667, 0.1294], ["N", 0.3333, 1.0, 0.1294], ["N", 0.1667, 0.1667, 0.1294], ["N", 0.3333, 0.5, 0.1294], ["N", 0.5, 0.8333, 0.1294], ["N", 0.5, 0.3333, 0.1294], ["N", 0.6667, 0.6667, 0.1294], ["N", 0.8333, 1.0, 0.1294], ["N", 0.6667, 0.1667, 0.1294], ["N", 0.8333, 0.5, 0.1294], ["N", 0.0, 0.8333, 0.1294], ["N", 1.0, 0.3333, 0.1294], ["Ga", 0.1667, 0.6667, 0.1728], ["Ga", 0.3333, 1.0, 0.1728], ["Ga", 0.1667, 0.1667, 0.1728], ["Ga", 0.3333, 0.5, 0.1728], ["Ga", 0.5, 0.8333, 0.1728], ["Ga", 0.5, 0.3333, 0.1728], ["Ga", 0.6667, 0.6667, 0.1728], ["Ga", 0.8333, 1.0, 0.1728], ["Ga", 0.6667, 0.1667, 0.1728], ["Ga", 0.8333, 0.5, 0.1728], ["Ga", 0.0, 0.8333, 0.1728], ["Ga", 1.0, 0.3333, 0.1728], ["N", 0.0, 0.5, 0.187], ["N", 0.1667, 0.8333, 0.187], ["N", 0.0, 0.0, 0.187], ["N", 0.1667, 0.3333, 0.187], ["N", 0.3333, 0.6667, 0.187], ["N", 0.3333, 0.1667, 0.187], ["N", 0.5, 0.5, 0.187], ["N", 0.6667, 0.8333, 0.187], ["N", 0.5, 0.0, 0.187], ["N", 0.6667, 0.3333, 0.187], ["N", 0.8333, 0.6667, 0.187], ["N", 0.8333, 0.1667, 0.187], ["Ga", 0.0, 0.5, 0.2304], ["Ga", 0.1667, 0.8333, 0.2304], ["Ga", 0.0, 0.0, 0.2304], ["Ga", 0.1667, 0.3333, 0.2304], ["Ga", 0.3333, 0.6667, 0.2304], ["Ga", 0.3333, 0.1667, 0.2304], ["Ga", 0.5, 0.5, 0.2304], ["Ga", 0.6667, 0.8333, 0.2304], ["Ga", 0.5, 0.0, 0.2304], ["Ga", 0.6667, 0.3333, 0.2304], ["Ga", 0.8333, 0.6667, 0.2304], ["Ga", 0.8333, 0.1667, 0.2304], ["N", 0.1667, 0.6667, 0.2445], ["N", 0.3333, 1.0, 0.2445], ["N", 0.1667, 0.1667, 0.2445], ["N", 0.3333, 0.5, 0.2445], ["N", 0.5, 0.8333, 0.2445], ["N", 0.5, 0.3333, 0.2445], ["N", 0.6667, 0.6667, 0.2445], ["N", 0.8333, 1.0, 0.2445], ["N", 0.6667, 0.1667, 0.2445], ["N", 0.8333, 0.5, 0.2445], ["N", 0.0, 0.8333, 0.2445], ["N", 1.0, 0.3333, 0.2445], ["H", 0.3333, 1.0, 0.2672], ["H", 0.1667, 0.1667, 0.2672], ["H", 0.3333, 0.5, 0.2672], ["H", 0.5, 0.8333, 0.2672], ["H", 0.6667, 0.6667, 0.2672], ["H", 0.6667, 0.1667, 0.2672], ["H", 0.8333, 0.5, 0.2672], ["H", 0.0, 0.8333, 0.2672], ["H", 1.0, 0.3333, 0.2672], ["O", 0.0588, 0.8963, 0.8415], ["O", 0.8462, 0.0315, 0.8284], ["Lu", 0.3568, 0.7102, 0.7644], ["Lu", 0.4936, 0.8526, 0.6946], ["O", 0.185, 0.5129, 0.8938], ["Lu", 0.3608, 0.5002, 0.8802], ["O", 0.3404, 0.3331, 0.9044], ["Lu", 0.3947, 0.2944, 0.8196], ["O", 0.9168, 0.6392, 0.7749], ["O", 0.2079, 0.7442, 0.8459], ["O", 0.6709, 0.0176, 0.7175], ["Lu", 0.6219, 0.6499, 0.6881], ["O", 0.5012, 0.6842, 0.7227], ["O", 0.6755, 0.342, 0.6623], ["O", 0.9926, 0.3525, 0.8414], ["O", 0.997, 0.4971, 0.959], ["O", 0.9999, 0.0093, 0.6629], ["O", 0.3329, 0.1635, 0.6604], ["O", 0.5115, 0.9969, 0.959], ["Lu", 0.4876, 0.9763, 0.8167], ["O", 0.8676, 0.9397, 0.7753], ["O", 0.5174, 0.5068, 0.9603], ["O", 0.668, 0.4906, 0.9063], ["O", 0.5167, 0.3811, 0.7828], ["O", 0.9861, 0.6634, 0.8986], ["Lu", 0.8277, 0.0024, 0.6938], ["O", 0.6881, 0.0149, 0.9053], ["Lu", 0.7241, 0.5148, 0.803], ["Lu", 0.2474, 0.9326, 0.8691], ["Lu", 0.6096, 0.2677, 0.8695], ["O", 0.5937, 0.4033, 0.8406], ["O", 0.675, 0.148, 0.8444], ["O", 0.3238, 0.8911, 0.7852], ["Lu", 0.1518, 0.3052, 0.7495], ["O", 0.8183, 0.656, 0.6634], ["O", 0.3978, 0.1017, 0.8415], ["O", 0.9871, 0.4935, 0.6643], ["Lu", 0.8397, 0.9964, 0.9324], ["Lu", 0.4904, 0.4901, 0.7476], ["O", 0.3523, 0.875, 0.9022], ["O", 0.3128, 0.8081, 0.7245], ["Zr", 0.8867, 0.7874, 0.7539], ["Lu", 0.9676, 0.4861, 0.756], ["O", 0.3328, 0.4365, 0.8365], ["Lu", 0.0095, 0.8414, 0.6847], ["Lu", 0.6815, 0.1682, 0.934], ["O", 0.6594, 0.8407, 0.665], ["O", 0.6475, 0.0584, 0.7848], ["Lu", 0.4964, 0.3397, 0.9338], ["Lu", 0.1703, 0.5019, 0.9398], ["Lu", 0.1649, 0.1787, 0.9275], ["Lu", 0.3381, 0.998, 0.9369], ["Lu", 0.4882, 0.8246, 0.9249], ["Zr", 0.6992, 0.8349, 0.8036], ["Lu", 0.0472, 0.5544, 0.8658], ["Lu", 0.825, 0.2242, 0.8073], ["Lu", 0.2769, 0.9694, 0.7449], ["O", 0.4755, 0.1297, 0.7295], ["Lu", 0.1007, 0.7535, 0.806], ["O", 0.145, 0.3322, 0.6629], ["Lu", 0.0295, 0.0252, 0.8085], ["O", 0.6761, 0.3368, 0.9589], ["O", 0.3193, 0.3157, 0.7243], ["O", 0.8376, 0.6596, 0.9578], ["O", 0.9981, 0.3175, 0.7766], ["O", 0.8341, 0.8229, 0.7129], ["O", 0.5063, 0.1725, 0.9102], ["O", 0.0868, 0.9107, 0.7755], ["O", 0.1537, 0.8068, 0.6619], ["O", 0.1806, 0.2272, 0.7959], ["O", 0.1769, 0.9977, 0.9079], ["Lu", 0.1963, 0.1903, 0.6884], ["O", 0.6897, 0.6756, 0.773], ["O", 0.0096, 0.1834, 0.7133], ["O", 0.3414, 0.6754, 0.9583], ["O", 0.6609, 0.5072, 0.7159], ["O", 0.8407, 0.1675, 0.6636], ["O", 0.8324, 0.153, 0.96], ["O", 0.3385, 0.6887, 0.6646], ["O", 0.9119, 0.5931, 0.8361], ["O", 0.33, 0.1709, 0.9595], ["O", 0.9797, 0.6571, 0.7143], ["O", 0.6633, 0.8283, 0.9572], ["Zr", 0.9898, 0.3294, 0.688], ["O", 0.3164, 0.4984, 0.7697], ["Lu", 0.6697, 0.1719, 0.7453], ["Lu", 0.1733, 0.4293, 0.8095], ["O", 0.1687, 0.3302, 0.9593], ["O", 0.0086, 0.9977, 0.9582], ["O", 0.8271, 0.3466, 0.7164], ["O", 0.1506, 0.6018, 0.786], ["O", 0.499, 0.7875, 0.8037], ["Lu", 0.4994, 0.1775, 0.6835], ["Lu", 0.8434, 0.4943, 0.9287], ["Lu", 0.1686, 0.6611, 0.6914], ["O", 0.8437, 0.823, 0.9062], ["O", 0.1701, 0.8357, 0.9608], ["O", 0.1129, 0.4737, 0.7207], ["O", 0.735, 0.72, 0.8309], ["O", 0.7728, 0.3536, 0.7806], ["Lu", 0.0122, 0.8249, 0.9327], ["O", 0.1513, 0.9982, 0.7136], ["Zr", 0.8042, 0.496, 0.6919], ["O", 0.8121, 0.3231, 0.8972], ["Lu", 0.8736, 0.7331, 0.8642], ["Lu", 0.6608, 0.6602, 0.9299], ["Lu", 0.854, 0.1629, 0.872], ["O", 0.991, 0.1488, 0.9024], ["O", 0.4889, 0.4891, 0.6621], ["O", 0.4965, 0.0079, 0.6635], ["O", 0.5167, 0.6771, 0.9013]]}, "definitions": "The barrier for holes is the channel's valence edge less the insulator's, and that for electrons is the insulator's conduction edge less the channel's. By our own rule, the glass's valence edge passes over one filled level for every 20 anions, which in oxides usually puts it 0.2 to 0.7 eV under the highest, and with nitrogen can put it further. Its conduction edge passes over up to as many empty levels that are spread over fewer than ten atoms.", "run_times": ["r²SCAN and HSE06 on the channel's crystal (4 atoms): 11 s on 16 vCPUs (Intel Xeon).", "melt, quench and vibrations of the glass with PET-MAD, 6 runs (102 atoms): 1,187 to 1,775 s each on 4 vCPUs (AMD EPYC, Intel Xeon).", "r²SCAN relaxation of the glass in the DFT code, 6 runs (102 atoms): 189 to 896 s each on 16 vCPUs (AMD EPYC).", "levels of the glass in the DFT code, once with HSE06 and twice with dielectric-dependent PBE0, 6 runs (102 atoms): 499 to 1,055 s each on 16 vCPUs (AMD EPYC, Intel Xeon).", "melt and quench of the insulator on the channel with PET-MAD, 10 runs (279 atoms): 718 to 1,921 s each on 16 vCPUs (AMD EPYC, Intel Xeon).", "r²SCAN relaxation of the stack in the DFT code, 10 runs (369 atoms): 436 to 735 s each on 16 vCPUs (AMD EPYC, Intel Xeon)."]}